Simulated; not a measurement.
{"film": "amorphous Ga–Zn oxide (Ga:Zn = 1:1)", "defect": "an oxygen vacancy", "series": "Oxygen vacancies in amorphous Ga–Zn oxide (Ga:Zn = 1:1), from site to site", "method": "Plane-wave PAW DFT in our DFT code, at the one k-point (¼, ¼, ¼) and at the film's own fixed lattice. r²SCAN found the structures, with the middle of a smooth cutoff at 330 eV in the searches and then at 540 eV. HSE06, DD-PBE0 and HISS are single points at those structures, at 510 eV. DD-PBE0 has 1/ε∞ = 0.306 of exact exchange, by the film's calculated ε∞, and HISS is a double range-separated hybrid. An even number of electrons was relaxed without spin, and then tested for a lower magnetic state in r²SCAN, but in the hybrids only at saddles with a narrow gap. \"HSE06, relaxed\" is no single point, but has each structure converged again in HSE06. At each charge DFT relaxed starting structures about the site, and for a full shell that stayed there a learned potential proposed more. The lowest form at the site was taken, which needn't be the lowest in the cell. Where hops were searched, it then settled, step by step, into any lower minimum that it reaches with its electrons kept, either over less than 0.2 eV or, if that minimum is no hop away, by a way no higher than its lowest hop. Values are for the settled form unless they say otherwise. A vacancy lies at that O site of the perfect film which is left over when all O are matched to those by the least movement, so it can move while trapped electrons stay on some of the same metals. An ionised one often settles at another site, and its main level then includes that move. Annealing, which wasn't done, would let an ionised one find lower sites and the glass close up further about it, and so raise its levels. A formation energy has the Fermi level at the conduction edge, counts O from ½O₂ and H from ½H₂ at rest, and has Kumagai and Oba's correction for a charge's images. A level (q/q′) is the Fermi level at which those charges tie. Levels are counted from the same method's conduction edge in the perfect cell, with its atoms at rest, so a negative one is in the gap and a positive one in the band. That edge is at Γ, from a 2×2×2 mesh. Electrons that spread over more than a quarter of the atoms are the band's, and give no value. Atoms' shares and charges, lengths and harmonic wavenumbers are r²SCAN's. A free energy adds the ideal gas and three modes for each atom that comes or goes, and no other change in the film's vibrations or edges. To see whether the glass itself had relaxed, each full shell's form was undone, with any missing O put back in the best of up to 25 holes. A form one hop away wasn't, and may include such a gain. It's the end of one of the lowest few hops, and others may end lower. In, Ga and Zn count as bonded to O within 2.65, 2.35 and 2.5 Å, and to H within 2.45, 2.2 and 2.25. A bond to O is broken or made if it passes that by 0.15 Å on both sides. Coordinates are in Å from the O, the vacant site, the H or the middle of two H.", "film's_making": "The film is modelled by 8 cubic, periodic and stoichiometric cells of 162 atoms, with no surface and no hydrogen of their own. A learned potential cooled each from a melt, at 10 K/ps from 1,900 to 700 K, at no pressure. r²SCAN relaxed the cells to zero pressure, though a cube keeps a shear stress of about 1 GPa, and aged them: it put a vacancy (neutral, and +2) or a proton at each O, or a hydride beside each metal atom, relaxed, undid that and relaxed again, and kept any form that was over 0.04 eV lower with no O–O or metal–metal bond. A wider search can still find lower ones. A sputtered or ALD film isn't made so, and its structure may differ.", "known_errors": "At 34 sites r²SCAN's search was repeated with twice the effort and another seed. Of their 60 forms, 49 kept their energy within 0.05 eV. Seven came out lower, by up to 0.4 eV (about 30% of r²SCAN's gap), and four higher, by up to 0.75. Forms in five compositions were relaxed again in cells eight times as large, in r²SCAN at the lower cutoff and with no new search. Some bare vacancies then gave their electrons to the band, and fell by 0.4 to 1.5 eV (30% of r²SCAN's gap or more), so the small cell can hold forms that a film wouldn't. They were all three neutral ones whose filled level lay within 0.3 eV of the conduction edge, three of 13 from there to 0.7, and seven of nine at +1 within 0.6, but none of 13 deeper forms. With electrons kept at the defect, 39 levels moved by 0.05 eV (root mean square; 4% of that gap), and 81 formation energies by 0.06, but 20 others, in which more than five atoms move over 0.5 Å, by 0.18 (15%). At the same structures, 16 r²SCAN levels differed in VASP by 0.04 eV, and 40 formation energies by 0.07 (root mean squares; 3 and 5% of the gap). From each method's conduction edge, 29 levels lay on average 0.57 eV higher in r²SCAN than in the RPA with G₀W₀'s edge, and 0.40 higher in HSE06 (19 and 14% of G₀W₀'s gap). DD-PBE0's and HISS's differed from the RPA's by 2 and 5% of it (root mean squares), though their gaps are 17% wider. Where the ionised vacancy barely stays at its site, how far it settles depends on the search. ", "lab_check": "We found no measured thermodynamic level or formation energy of this defect in an amorphous film, so those and their trends with composition are unchecked. In crystalline ZnO, each method makes the vacancy deep, with no stable +1 charge, as is observed. Its filled level's depth there was 32% (1.0 eV) less than its absorption peak's energy in HSE06, which misses our bar of 0.8 eV, and 9 to 11% less in DD-PBE0 and HISS. With no bar set, 53 neutral vacancies' filled levels in amorphous InGaZnO₄ were compared with the mean optical depths of states in two sorts of transistor, which were put down to vacancies only by comparison with DFT. On average HSE06's were 17 and 31% too shallow, DD-PBE0's 36 and 13% too deep, and HISS's within 15%. HSE06's gap of amorphous InGaZnO₄ is 21% under measured ones, and DD-PBE0's and HISS's are 8 to 9% over.", "cell": {"atoms": "Ga36 Zn36 O90", "side_Å": 12.71, "film's_density_g/cm³": 5.17}, "site": "cell 3, site 78 (GaZn2), an O that was chosen at random, apart from its cell's others", "that_O_in_the_perfect_film": {"its_metals_(and_how_many_O_each_has)": "Ga at 1.79 Å (4 O), Zn at 1.90 Å (4 O), Zn at 1.95 Å (4 O)", "Bader_charge_e": -1.29, "electron's_potential_energy_over_the_mean_at_O_eV": 0.56, "atoms_within_3.5_Å_xyz": "O 0.00 0.00 0.00; Ga -0.72 1.62 -0.25; Zn 1.26 -0.70 -1.24; Zn -1.36 -1.07 0.91; Zn 0.52 1.06 2.48; O -0.71 -0.42 2.72; O -1.01 2.21 1.60; O -2.30 1.60 -1.17; O 1.98 1.89 1.52; O 0.28 3.00 -0.89; O -3.02 0.12 1.11; O 2.37 -2.09 -0.58; O 2.26 0.82 -2.22; O -1.67 -2.82 0.28; O 0.58 -0.96 -3.13"}, "cell's_gap_eV": {"r²SCAN": 1.62, "HSE06": 2.84, "DD-PBE0": 4.11, "HISS": 3.76, "HSE06, relaxed": 2.87}, "calculated_static_permittivity_in_the_correction": 10.8, "charges": [{"charge": "+2", "starting_structures": "25, of which 3 went to another place or bonding", "has_settled_at_another_O_site": {"its_metals_(and_how_many_O_each_has)": "Ga at 1.82 Å (4 O), Ga at 1.89 Å (5 O), Zn at 1.95 Å (5 O)", "Bader_charge_e": -1.31, "electron's_potential_energy_over_the_mean_at_O_eV": 0.31}, "from_the_chosen_site_Å": 5.68, "film's_change": {"furthest_move": "O by 2.70 Å", "move_over_0.5_Å": "4 O, 2 Ga and 1 Zn", "bonds_broken": "3 Ga–O and 2 Zn–O", "bonds_made": "2 Ga–O and 2 Zn–O"}, "atoms_within_3.5_Å_xyz": "O 1.85 0.42 -0.15; Ga 0.63 1.75 -0.58; Zn 1.48 -1.37 0.29; O -0.07 0.93 -2.15; O -0.81 2.56 0.14; Ga -1.64 -0.02 -2.16; O -2.86 0.09 -0.73; O 0.60 -3.03 -0.20; O -1.99 -2.35 0.72; O -1.30 -1.81 -2.25; Ga -1.20 -2.97 -0.80; O 1.46 -2.04 2.15; Zn 2.84 -0.02 -1.86", "formation_energy_eV": {"r²SCAN": 3.29, "HSE06": 3.64, "DD-PBE0": 4.74, "HISS": 4.54, "HSE06, relaxed": 3.66}, "of_which_the_images'_correction_in_r²SCAN_eV": 0.48, "formation_energy_at_the_chosen_site,_before_it_settles_eV": {"r²SCAN": 4.86, "HSE06": 5.32, "DD-PBE0": 6.48, "HISS": 6.45, "HSE06, relaxed": 5.33}}, {"charge": "+1", "starting_structures": "4, of which 3 gave electrons to the conduction band", "trapped_electrons": {"of_the_highest_filled_level": "Ga with 3 O has 31% (and gains 0.56 e), Zn with 3 O has 9% (and gains 0.12 e), Zn with 3 O has 7% (and gains 0.11 e)", "closest_of_those_metals": "Ga–Zn at 3.01 Å, against 2.99 in the perfect film"}, "film's_change": {"furthest_move": "O by 0.21 Å"}, "trapped_electrons'_Kohn–Sham_level_eV": {"r²SCAN": -1.54, "HSE06": -2.32, "DD-PBE0": -3.47, "HISS": -3.0, "HSE06, relaxed": -2.25}, "formation_energy_eV": {"r²SCAN": 4.77, "HSE06": 4.98, "DD-PBE0": 5.61, "HISS": 5.75, "HSE06, relaxed": 4.99}, "of_which_the_images'_correction_in_r²SCAN_eV": 0.16}, {"charge": "0", "starting_structures": "32, of which 5 gave electrons to the conduction band", "trapped_electrons": {"of_the_highest_filled_level": "Ga with 3 O has 17% (and gains 0.79 e), Zn with 3 O has 12% (and gains 0.29 e), Zn with 3 O has 8% (and gains 0.19 e)", "closest_of_those_metals": "Ga–Zn at 2.62 Å, against 3.21 in the perfect film"}, "film's_change": {"furthest_move": "Ga by 0.33 Å"}, "atoms_within_3.5_Å_xyz": "Ga -0.60 1.33 -0.30; Zn 1.03 -0.55 -1.11; Zn -1.26 -0.96 0.83; O -0.53 -0.49 2.64; O -0.96 2.15 1.60; Zn 0.52 1.16 2.60; O -2.27 1.57 -1.13; O 2.23 -1.98 -0.53; O 0.24 2.91 -0.85; O 1.97 1.82 1.48; O -1.55 -2.73 0.22; O -2.97 0.09 1.18; O 2.24 0.82 -2.14; O 0.52 -0.93 -3.04", "trapped_electrons'_Kohn–Sham_level_eV": {"r²SCAN": -1.44, "HSE06": -2.27, "DD-PBE0": -3.4, "HISS": -2.9, "HSE06, relaxed": -2.25}, "formation_energy_eV": {"r²SCAN": 3.64, "HSE06": 3.5, "DD-PBE0": 3.64, "HISS": 3.97, "HSE06, relaxed": 3.49}}], "level_(+2/0)_from_the_conduction_edge_eV": {"r²SCAN": 0.18, "HSE06": -0.07, "DD-PBE0": -0.55, "HISS": -0.28, "HSE06, relaxed": -0.08}, "stable_charge_at_the_conduction_edge,_before_any_hop": {"r²SCAN": "+2", "HSE06": "0", "DD-PBE0": "0", "HISS": "0", "HSE06, relaxed": "0"}, "those_methods_agree_on_it": false, "levels_with_every_charge_at_the_chosen_site_eV": {"(+2/0)": {"r²SCAN": -0.61, "HSE06": -0.91, "DD-PBE0": -1.42, "HISS": -1.24, "HSE06, relaxed": -0.92}, "(+2/+1)": {"r²SCAN": -0.08, "HSE06": -0.34, "DD-PBE0": -0.87, "HISS": -0.7, "HSE06, relaxed": -0.34}, "(+1/0)": {"r²SCAN": -1.13, "HSE06": -1.48, "DD-PBE0": -1.97, "HISS": -1.78, "HSE06, relaxed": -1.5}}, "correlation_energy_U_there,_the_second_electron's_level_less_the_first's_eV": {"r²SCAN": -1.05, "HSE06": -1.14, "DD-PBE0": -1.11, "HISS": -1.08, "HSE06, relaxed": -1.15}, "note_on_the_runs": "A run of rough relaxations has up to four, with the time of all and the steps of the longest.", "run_times": ["rough r²SCAN relaxations of a search, in our DFT code, 32 runs (161 to 162 atoms): 62 to 1,038 s each on 4 vCPUs (AMD EPYC, Intel Xeon).", "relaxations with a learned potential, and not DFT, 2 runs (161 atoms): 4 to 5 s each on one shared H100.", "rough r²SCAN relaxations of a search, in our DFT code, 11 runs (161 to 162 atoms): 10 to 31 s each on one H100.", "r²SCAN relaxation and single point, in our DFT code, 4 runs (161 atoms): 12 to 16 s each on one H100.", "single points in HSE06, DD-PBE0, HISS, with the search for lower states, in our DFT code, 5 runs (161 to 162 atoms): 36 to 88 s each on one H100.", "HSE06 relaxation and single point, in our DFT code, 5 runs (161 to 162 atoms): 20 to 40 s each on one H100.", "the molecule O₂ in each method, in our DFT code (2 atoms): 79 s on one H200.", "r²SCAN force constants by finite differences, in our DFT code (162 atoms): 134 s on 8 vCPUs (AMD EPYC).", "r²SCAN relaxation and single point, in our DFT code (162 atoms): 425 s on 8 vCPUs (Intel Xeon).", "single points in r²SCAN, HSE06, DD-PBE0, HISS, with the search for lower states, in our DFT code (162 atoms): 125 s on one H100.", "single points in HSE06, with the search for lower states, in our DFT code (162 atoms): 37 s on one H100."]}